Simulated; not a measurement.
{"material": "AlN with Mg on 8.33% of the cation sites and Hf on 8.33% of the cation sites, as a (0001) film at -1% biaxial strain", "series": ["AlN with 4 Mg on cation sites and 4 X on cation sites, in a cell of 48 formula units, as a film at -1% strain: the element X changes", "AlN with 4 Mg on cation sites and 4 Hf on cation sites, in a cell of 48 formula units, as a film: the strain changes", "AlN with 4 X on cation sites and 4 Hf on cation sites, in a cell of 48 formula units, as a film at -1% strain: the element X changes", "AlN with n Mg on cation sites and n Hf on cation sites, in a cell of 48 formula units, as a film at -1% strain: the number n changes"], "method": "Plane-wave PAW DFT in our DFT code, with static nuclei, in a neutral periodic cell of 48 formula units, Al40Mg4Hf4N48. Structures were searched with the learned potential PET-MAD, which also proposed the steps, and relaxed on r²SCAN+rVV10's forces at the k-point (¼, ¼, ¼). Values in r²SCAN, PBEsol and LDA are each relaxed again in that functional, on its own lattice, and HSE06's are single points on the r²SCAN+rVV10 structures. Energies, gaps and charges are taken on four k-points that include Γ, after a search for lower electronic states, which also tries spin in the main method, and in the others if the gap is narrow. A gap is between the last filled and the first empty level there, a defect's included. The smooth cutoff is centred at 570 eV, or 510 eV in HSE06. The film is a bulk cell with no surfaces, whose plane is held at this strain from the same composition's stress-free wurtzite phase (positive is tensile). Its height is free. The cations are in one fixed quasi-random arrangement. Coordinations are Hoppe's effective ones, with their weighted bond lengths. The dopants' and vacancies' sites aren't searched again in the reversed state, so it can differ in energy. Uniform reversal is a climbing elastic band on which the columns of atoms along c are held in step. The atoms are otherwise free. A barrier is its top over the starting state. That top wasn't tested for a second unstable direction, so a lower way may lie beside it. The polarisation is half the charge that a reversal moves along c, by Berry phases. Those phases, and the images' and the reversed state's energies, are at (¼, ¼, ¼). The steepest slope is the field along c at which the band's own path would run downhill throughout. Nothing is relaxed in a field, so it only estimates the intrinsic coercive field. Real films switch by nuclei and moving walls, at lower fields. The free path holds no atoms, and its barrier depends on the cell's size. It was searched with PET-MAD, on which its way between the saddles rests. The other methods have only the saddle that is highest in the main one.", "known_errors": ["The checks against measurements give mean differences, for r²SCAN+rVV10 unless another method is named. Our marks were set beforehand. A value's is in brackets, and changes between compositions or stresses have to be within 50% of their size, with 80% going the right way.", "The polarisation, against the remanent one of AlScN, AlBN, AlYN, AlGdN, GaScN and ZnMgO films: 7% off on 15 values (mark 10%); the changes are 37% off; 6 of 6 go the right way. This met our marks.", "The steepest slope of a uniform reversal's energy against its polarisation, in stress-free cells, against alloy films' coercive fields: 4.0 times as large on 9 values (mark 50%). This missed our marks. In clamped AlScN it's 6 times. Films switch by nuclei and moving walls.", "That slope's relative changes, against those of coercive fields: the changes are 39% off; 12 of 14 go the right way. This met our marks.", "Barriers have no measured values. Other dopants weren't checked, nor the effects of vacancies.", "VASP's r²SCAN+rVV10 differs by 1% on 6 barriers (of 228 meV per formula unit on average).", "In undoped crystals, on 24 barriers (of 409 meV per formula unit on average), the differences from the RPA are 3% for r²SCAN+rVV10, 4% for r²SCAN, 8% for PBEsol, 4% for LDA and 2% for HSE06.", "The free path is searched twice, the second time harder, and the lower sound one is kept. ", "Our DFT code warns that the Berry phases' mesh is coarse, but 2×2×4 k-points changed 7 polarisations by 0.2% at most.", "Another quasi-random arrangement of the dopants changed 12 uniform barriers by 4% on average, and 19 meV per formula unit at most."], "starting_state": {"r²SCAN+rVV10": {"a_A": 3.139, "c_A": 5.036, "c_over_a": 1.604, "mean_u": 0.3829, "least_and_most_buckling_of_a_column_A": [0.37, 0.66], "volume_per_cation_site_A3": 21.49, "by_element": {"Al": {"coordination": 4.0, "bond_A": 1.887, "bader_charge_e": 2.5}, "Mg": {"coordination": 4.0, "bond_A": 2.041, "bader_charge_e": 1.69}, "Hf": {"coordination": 4.0, "bond_A": 2.029, "bader_charge_e": 2.32}, "N": {"coordination": 3.9, "bond_A": 1.905, "bader_charge_e": -2.42}}, "mean_stress_in_the_plane_GPa": -4.3}, "gap_eV": {"r²SCAN+rVV10": 3.18, "HSE06": 3.97}}, "uniform_reversal": {"by the layered hexagonal structure": {"motion": "Each buckled layer flattens, and buckles the other way.", "barrier_meV_per_formula_unit": {"r²SCAN+rVV10": 397.1, "r²SCAN": 401.4, "PBEsol": 361.4, "LDA": 368.0, "HSE06": 394.8}, "polarisation_uC_per_cm2": {"r²SCAN+rVV10": 129.8, "r²SCAN": 129.6, "PBEsol": 128.8, "LDA": 130.8}, "steepest_slope_as_a_field_there_and_back_MV_per_cm": {"r²SCAN+rVV10": [33.9, 32.9], "r²SCAN": [33.9, 32.9], "PBEsol": [31.0, 30.1], "LDA": [32.5, 31.4]}, "reversed_state's_energy_meV_per_formula_unit": {"r²SCAN+rVV10": 5.3, "r²SCAN": 5.4, "PBEsol": 5.4, "LDA": 5.3}, "r²SCAN+rVV10": {"anions'_mean_travel_against_the_cations_A": 1.178, "effective_charge_of_an_anion_over_that_travel_e": -2.96, "images": {"charge_switched_uC_per_cm2": [0.0, 7.9, 20.4, 39.6, 66.6, 97.2, 129.4, 160.8, 191.4, 218.6, 238.4, 251.3, 259.6], "energy_meV_per_formula_unit": [0.0, 19.5, 74.0, 160.5, 271.3, 362.4, 397.2, 364.1, 274.7, 164.3, 77.0, 23.9, 5.3], "largest_force_left_eV_per_A": 0.04}}, "top": {"r²SCAN+rVV10": {"a_A": 3.139, "c_A": 4.53, "c_over_a": 1.443, "mean_u": 0.4996, "least_and_most_buckling_of_a_column_A": [-0.01, 0.01], "volume_per_cation_site_A3": 19.33, "by_element": {"Al": {"coordination": 3.4, "bond_A": 1.812, "bader_charge_e": 2.52}, "Mg": {"coordination": 3.9, "bond_A": 1.962, "bader_charge_e": 1.7}, "Hf": {"coordination": 4.1, "bond_A": 1.996, "bader_charge_e": 2.32}, "N": {"coordination": 3.4, "bond_A": 1.832, "bader_charge_e": -2.44}}, "mean_stress_in_the_plane_GPa": -36.2}, "gap_eV": {"r²SCAN+rVV10": 2.34, "HSE06": 3.07}}}}, "lowest_free_path_found": {"search": "PET-MAD relaxed 10 paths, towards 1 reversed state. The one that was kept, by its r²SCAN+rVV10 top, began as the route by the layered hexagonal structure, taken by single columns. It has 18 high summits in PET-MAD, of which r²SCAN+rVV10 refined 1.", "barrier_meV_per_formula_unit": {"r²SCAN+rVV10": 88.5, "r²SCAN": 84.7, "PBEsol": 86.7, "LDA": 90.2, "HSE06": 85.4}, "r²SCAN+rVV10": {"barrier_eV_per_cell": 4.25, "barrier_over_the_lowest_uniform_one": 0.22, "columns_at_the_top": {"under a fifth of the way": 10, "on their way": 1, "over four fifths of the way": 13}}, "top": {"r²SCAN+rVV10": {"a_A": 3.139, "c_A": 5.116, "c_over_a": 1.63, "mean_u": 0.5154, "least_and_most_buckling_of_a_column_A": [-0.68, 0.68], "volume_per_cation_site_A3": 21.83, "by_element": {"Al": {"coordination": 3.9, "bond_A": 1.877, "bader_charge_e": 2.5}, "Mg": {"coordination": 3.9, "bond_A": 2.034, "bader_charge_e": 1.7}, "Hf": {"coordination": 4.0, "bond_A": 2.026, "bader_charge_e": 2.32}, "N": {"coordination": 3.8, "bond_A": 1.895, "bader_charge_e": -2.42}}, "mean_stress_in_the_plane_GPa": -5.5}, "gap_eV": {"r²SCAN+rVV10": 2.79, "HSE06": 3.53}}}, "changes": {"from": "AlN with Mg on 8.33% of the cation sites and Hf on 8.33% of the cation sites, as a (0001) film at 0% biaxial strain", "the barrier to uniform reversal by the layered hexagonal structure, in meV per formula unit": {"r²SCAN+rVV10": 73.7, "r²SCAN": 72.1, "PBEsol": 72.1, "LDA": 75.3, "HSE06": 72.4, "methods_agree_on_the_sign": "yes"}, "the barrier on the lowest free path found, in meV per formula unit": {"r²SCAN+rVV10": 7.2, "r²SCAN": 6.5, "PBEsol": 7.9, "LDA": 8.3, "HSE06": 7.4, "methods_agree_on_the_sign": "yes"}, "the polarisation that reverses by the layered hexagonal structure, in μC/cm²": {"r²SCAN+rVV10": 5.5, "r²SCAN": 5.3, "PBEsol": 5.7, "LDA": 6.0, "methods_agree_on_the_sign": "yes"}}, "r²SCAN+rVV10_structure_at_the_top_by_the_layered_hexagonal_structure": {"cell_A": [[9.418, 0.0, 0.0], [0.0, 10.875, 0.0], [0.0, 0.0, 9.06]], "fractional_positions": {"Al": "0.0044 0.9997 0.9704; 0.1668 0.2444 0.9689; 0.0005 0.1627 0.2189; 0.1660 0.4103 0.2058; 0.9935 0.9992 0.4714; 0.1595 0.2459 0.4722; 0.9990 0.1645 0.7228; 0.1619 0.4094 0.7333; 0.0027 0.5023 0.9583; 0.1660 0.7572 0.9465; 0.0046 0.6725 0.2178; 0.1662 0.9247 0.2360; 0.9976 0.5023 0.4850; 0.1624 0.7542 0.4934; 0.0001 0.6671 0.7240; 0.1649 0.9238 0.7067; 0.3301 0.0018 0.9690; 0.4970 0.2463 0.9555; 0.3321 0.1695 0.2320; 0.4975 0.4027 0.2084; 0.5075 0.2438 0.4855; 0.3308 0.1652 0.7097; 0.3334 0.4963 0.9554; 0.4979 0.7536 0.9440; 0.4975 0.9306 0.2218; 0.5024 0.7563 0.4981; 0.5006 0.9248 0.7203; 0.8347 0.2496 0.9583; 0.6643 0.1615 0.2051; 0.6714 0.9990 0.4726; 0.8310 0.2460 0.4843; 0.6683 0.1616 0.7353; 0.8368 0.4154 0.7227; 0.6658 0.4999 0.9484; 0.8377 0.7497 0.9582; 0.8362 0.9214 0.2056; 0.6702 0.5000 0.4960; 0.8366 0.7537 0.4854; 0.6710 0.6706 0.7223; 0.8348 0.9189 0.7358", "Mg": "0.3348 0.0032 0.4718; 0.5042 0.4102 0.7310; 0.3318 0.6682 0.7230; 0.6651 0.9977 0.9697", "Hf": "0.3271 0.6675 0.2134; 0.3332 0.4908 0.4857; 0.8367 0.4140 0.2221; 0.6660 0.6728 0.2221", "N": "0.0003 0.0017 0.2197; 0.1620 0.2478 0.2177; 0.9956 0.1646 0.4734; 0.1482 0.4088 0.4692; 0.9979 0.0017 0.7218; 0.1631 0.2467 0.7228; 0.9984 0.1666 0.9680; 0.1655 0.4137 0.9692; 0.0157 0.5098 0.2174; 0.1566 0.7626 0.2202; 0.9995 0.6656 0.4777; 0.1563 0.9162 0.4725; 0.0004 0.4994 0.7255; 0.1578 0.7578 0.7194; 0.0036 0.6665 0.9635; 0.1670 0.9186 0.9701; 0.3298 0.0059 0.2194; 0.5011 0.2421 0.2186; 0.3319 0.1822 0.4716; 0.5180 0.4085 0.4673; 0.3310 0.0012 0.7218; 0.5011 0.2366 0.7219; 0.3318 0.1676 0.9700; 0.5005 0.4158 0.9709; 0.3334 0.4834 0.2214; 0.4951 0.7681 0.2206; 0.3335 0.6753 0.4673; 0.5098 0.9158 0.4743; 0.3237 0.4923 0.7170; 0.5094 0.7550 0.7209; 0.3315 0.6641 0.9716; 0.4884 0.9134 0.9673; 0.6695 0.9985 0.2220; 0.8330 0.2371 0.2198; 0.6707 0.1636 0.4720; 0.8345 0.4158 0.4720; 0.6712 0.9987 0.7194; 0.8336 0.2513 0.7228; 0.6682 0.1757 0.9678; 0.8355 0.4186 0.9724; 0.6525 0.4938 0.2195; 0.8466 0.7569 0.2203; 0.6683 0.6662 0.4724; 0.8337 0.9146 0.4708; 0.6782 0.5058 0.7245; 0.8354 0.7512 0.7231; 0.6664 0.6675 0.9711; 0.8441 0.9118 0.9701"}}, "run_times": ["one route's r²SCAN+rVV10 relaxations and elastic bands in our DFT code, with starts and steps from PET-MAD (96 atoms): 570 s on 8 vCPUs (AMD EPYC 9755).", "a search for paths with PET-MAD, and its r²SCAN+rVV10 saddles in our DFT code, 2 runs (96 atoms): 3,125 to 7,105 s each on 16 vCPUs (AMD EPYC 9755).", "r²SCAN+rVV10 single points in our DFT code, with a search for lower electronic states and Bader charges (96 atoms): 458 s on 8 vCPUs (AMD EPYC 9755).", "the phases, bands and saddle relaxed again in r²SCAN, in our DFT code, with steps from PET-MAD (96 atoms): 334 s on 8 vCPUs (AMD EPYC 9755).", "r²SCAN single points in our DFT code, with a search for lower electronic states (96 atoms): 166 s on 8 vCPUs (AMD EPYC 9755).", "the phases, bands and saddle relaxed again in PBEsol, in our DFT code, with steps from PET-MAD (96 atoms): 309 s on 8 vCPUs (AMD EPYC 9755).", "PBEsol single points in our DFT code, with a search for lower electronic states (96 atoms): 39 s on 8 vCPUs (AMD EPYC 9755).", "the phases, bands and saddle relaxed again in LDA, in our DFT code, with steps from PET-MAD (96 atoms): 350 s on 8 vCPUs (AMD EPYC 9755).", "LDA single points in our DFT code, with a search for lower electronic states (96 atoms): 65 s on 8 vCPUs (AMD EPYC 9755).", "HSE06 single points in our DFT code, with a search for lower electronic states (96 atoms): 26 s on one H100.", "r²SCAN+rVV10 single points in our DFT code, with a search for lower electronic states and Berry phases (96 atoms): 431 s on 8 vCPUs (AMD EPYC 9755).", "r²SCAN single points in our DFT code, with a search for lower electronic states and Berry phases (96 atoms): 426 s on 8 vCPUs (AMD EPYC 9755).", "PBEsol single points in our DFT code, with a search for lower electronic states and Berry phases (96 atoms): 94 s on 8 vCPUs (AMD EPYC 9755).", "LDA single points in our DFT code, with a search for lower electronic states and Berry phases (96 atoms): 88 s on 8 vCPUs (AMD EPYC 9755)."]}